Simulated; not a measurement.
{"formula": "Hf3Pt2Al4", "space_group": "C2/m", "property": "optical response and colour of a metal", "method": {"name": "r²SCAN", "program": "dft", "known_error": "In our tests on 21 metals, its reflectance near 633 nm missed the measured one by 4 percentage points in the median, but by 19 to 28 in copper, TiN and AuAl₂, and in an earlier test by 38 in VN."}, "notes": ["The spectrum is that of independent particles, without local fields or spin–orbit coupling. The free electrons' damping isn't calculated, but taken as 0.1 eV. The transitions between bands are smeared by 0.1 eV, and their lifetimes, which would smooth peaks and dips, are left out.", "A reflectance is a flat surface's at normal incidence, and the colour is that of its mirror reflection in daylight. They and ε are means over polarisations. The film is free-standing and has that mean ε, and the sunlight is AM1.5G. The sphere is far smaller than the wavelength, and a value for a range is a mean over photon energy.", "The lowest plasmon is taken as the first energy at which ε₁ rises through zero with an ε₂ under 2, or under 5 if that zero is sharp. The strongest peak of energy loss can lie far higher. Over 8 eV ε₁ often grazes zero, so the plasmon can be many eV wide, and another zero could have counted. Its energy hasn't been tested against measurement."], "structure": {"cell": {"a": 9.695, "b": 4.405, "c": 8.398, "beta": 120.02}, "sites": [["Hf", "2a", 0, 0, 0], ["Hf", "4i", 0.3458, 0, 0.3196], ["Pt", "4i", 0.3884, 0, 0.7255], ["Al", "4i", 0.0952, 0, 0.4218], ["Al", "4i", 0.2935, 0, 0.9552]], "relaxed_in": "r²SCAN", "starting_structure": "a calculated one from the Alexandria database"}, "values": {"unscreened_plasma_energy_of_free_electrons_eV": 3.14, "least_unscreened_plasma_energy_over_polarisations_eV": 2.71, "polarisation_of_plasmon_and_onset": "in the direction in which the crystal conducts best", "lowest_plasmon_eV": 18.03, "interband_onset_eV": null, "reflectance_percent": {"450 nm": 47, "550 nm": 50, "633 nm": 51, "650 nm": 51}, "permittivity_at_633_nm": {"ε1": 3.3, "ε2": 19}, "interband_ε2": {"0.5 eV": 55, "0.75 eV": 45, "1 eV": 29, "1.25 eV": 26, "1.5 eV": 23, "2 eV": 19, "3 eV": 13, "5 eV": 11}, "colour_CIELAB": {"L*": 76, "a*": -1, "b*": 3, "C*": 3}, "sunlight_absorbed_by_an_opaque_piece_percent": 46, "daylight_through_a_10_nm_film_percent": 25, "width_of_hyperbolic_range_eV": 0.0, "absorption_of_a_small_sphere_in_water_um2_per_um3": {"400 to 700 nm": 14, "700 to 1350 nm": 5.3}, "mean_interband_ε2_from_800_to_2500_nm": 34}, "ground_state": {"method": "r²SCAN", "program": "dft", "energy_above_hull_meV_per_atom": 94, "magnetic_order": "none"}, "notes_on_the_results": {"notes": ["The free electrons' plasma energy is 3.14 eV (3.6 at 12° from a, 3.0 along b and 2.7 at 18° from c). The plasmon is given for light polarised in the direction in which the crystal conducts best. That polarisation's ε₁ first rises through zero at 1.05 eV, but with an ε₂ of 30 that is too damped to count as a plasmon. The lowest zero that is sharp, or has little loss, is the plasmon at 18.03 eV.", "For light polarised in the direction in which the crystal conducts best, the ε₂ of the transitions between bands is already over 1 at 0.3 eV, the lowest energy that is looked at, so no onset is given. A clear window, in which it stays under 1 just above the plasmon, is looked for only where the plasmon lies under 5 eV.", "At 633 nm, by axis, ε is −1.0 + 20i at 49° from a, 3.6 + 18i along b and 7.4 + 18i at 19° from c. Depending on the polarisation, the reflectance runs from 47 to 55%, a contrast of 8 points.", "The absorption of a small sphere of it in water has no strong, clear peak between 0.5 and 5 eV, but rises to 43 μm² per μm³ by 5 eV. The sphere's plasmon needs ε₁ near −3.5 and a small ε₂.", "From 1.31 eV to 3.86 eV, ε₁ is negative for one polarisation and positive for another, and that is the widest of several such stretches. But to count as hyperbolic it has to be larger in size than ε₂ in both, and no such range is 0.05 eV wide. Within that stretch it comes nearest at 1.56 eV, where ε is −6.4 + 28i at 54° from a and 10 + 19i at 24° from c."]}, "run_times": {"this_property": ["r²SCAN single point with independent-particle optics (9 atoms, 400 k-points, 200-point k-mesh for the optics, 137 bands, k·p interpolation between the k-points): 2.4 min on 4 vCPUs (AMD EPYC)."]}}